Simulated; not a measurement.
{"formula": "CaAg2SnSe4", "space_group": "Imma", "property": "Bader charges", "method": {"name": "r²SCAN, with Bader's analysis of the density", "program": "our DFT code", "known_error": "In our tests on over 100 crystals, our DFT code's and VASP's mean charges of an element differed by 0.01 e in the median, and by about 0.3 e at most, in perchlorates, where our DFT code's match a calculation with all the electrons."}, "notes": ["Sites are numbered by element in the order of the structure's list, and are given only where an element's atoms differ by 0.05 e or more.", "A Bader charge is not an oxidation state: in a salt it's usually smaller, and in an alloy it also counts how the atoms share the space.", "Our own script averages the atoms' charges, and gives any maximum of the density on a bond between two like atoms of a non-metal or metalloid to those atoms.", "Electrons between the atoms, as in an electride, count as an atom's unless the density has a maximum there.", "The values leave out spin–orbit coupling."], "values": {"mean_charges_e": {"Ag": 0.43, "Ca": 1.47, "Sn": 1.23, "Se": -0.89}, "charges_of_unlike_sites_e": {"Se1": -0.85, "Se2": -0.93}, "mean_basin_volumes_Å3": {"Ag": 19.7, "Ca": 13.4, "Sn": 18.8, "Se": 28.9}}, "structure": {"cell": {"a": 7.923, "b": 8.134, "c": 11.622}, "sites": [["Ag", "4a", 0, 0, 0], ["Ag", "4c", 0.25, 0.25, 0.25], ["Ca", "4b", 0, 0, 0.5], ["Sn", "4d", 0.25, 0.25, 0.75], ["Se", "8h", 0, 0.0028, 0.7505], ["Se", "8i", 0.2389, 0.25, 0.9876]], "relaxed_in": "r²SCAN", "starting_structure": "a calculated one from the Alexandria database"}, "ground_state": {"method": "r²SCAN", "program": "our DFT code", "energy_above_hull_meV_per_atom": 86, "magnetic_order": "none"}, "run_times": {"this_property": ["Our DFT code, r²SCAN single point with Bader charges (16 atoms, 288 k-points): 50 s on 16 vCPUs (Intel Xeon)."]}}